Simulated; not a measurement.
{"formula": "Ta4V2Si3C3", "space_group": "C2/c", "property": "magnetic ground state among collinear orders", "method": {"name": "r²SCAN", "program": "dft", "known_error": "On metals of V to Ni other than oxides and halides in our tests, it told rightly whether a magnet has a net moment or is an antiferromagnet in 82 of 96, made strong magnets' net moments 14% too large on average, and gave moments to 13 of 22 that have no magnetic order. Its competing phases and elements may have used any of our builds. Put on one zero, their energies agreed within 0.13 meV per atom in nine of ten, but about one magnetic run in fifty ended in another state."}, "notes": ["The moments are spins alone, and a site's is that within a sphere whose radius is about 0.4 of its atom's shortest bond.", "The values with spin–orbit coupling rest on a further run, with no atom moved and the spins started along c. All the others leave it out.", "Plain r²SCAN's moments in the antiferromagnetic metals that we tested were about right where the measured ones are large, but 1 to 2 μB too high where those are about 2 μB or less. Plain r²SCAN also gives moments, small or large, to many metals that have no magnetic order."], "caution": "Some of these results are doubtful; see the notes after them.", "structure": {"cell": {"a": 9.316, "b": 5.386, "c": 12.659, "beta": 104.18}, "sites": [["Ta", "8f", 0.1166, 0.0838, 0.1004], ["Ta", "8f", 0.2168, 0.0833, 0.3996], ["V", "8f", 0.0552, 0.4164, 0.9148], ["Si", "4e", 0, 0.8687, 0.25], ["Si", "8f", 0.143, 0.4402, 0.2505], ["C", "4c", 0.25, 0.25, 0], ["C", "8f", 0.0829, 0.2515, 0.5]], "relaxed_in": "r²SCAN", "starting_structure": "a calculated one from the Open Quantum Materials Database"}, "values": {"magnetic_order": "antiferromagnetic", "kind_of_order_is_decided_in_this_method": false, "net_moment_μB_per_formula_unit": 0.0, "site_moments_μB": {"V": [0.3, -0.3]}, "with_spin_orbit": {"sizes_of_spin_moments_μB": {"V": 0.3}}, "without_it_on_the_same_k_points": {"sizes_of_spin_moments_μB": {"V": 0.3}}, "list_of_orders": [{"order": "the ground state's order (spins opposed in none of the V–V pairs at 2.76 Å and all at 4.14 Å)", "energy_meV_per_magnetic_atom": -2.4}, {"order": "spins opposed in none of the V–V pairs at 2.76 Å and half at 4.14 Å", "energy_meV_per_magnetic_atom": -1.8}, {"order": "parallel spins", "energy_meV_per_magnetic_atom": 0}, {"order": "spins opposed in all of the V–V pairs at 2.76 Å and all at 4.14 Å", "energy_meV_per_magnetic_atom": 5.5}]}, "ground_state": {"method": "r²SCAN", "program": "dft", "energy_above_hull_meV_per_atom": 89}, "notes_on_the_results": {"notes": ["By their coarse meshes of k-points, the list's energies can be several meV off.", "The magnetic order is undecided, since the lowest states are too close to rank with confidence. One of them has a net moment of 0.6 μB per formula unit, and the values are for another. Spins are parallel out to 4.05 Å, and opposed in all of the V–V pairs at 4.15 Å and in half at 5.19 Å. The spins form (102) layers 1.1 to 1.2 Å apart, two up and two down. DFT often gives a metal weak moments that the real one lacks, so this one's may not be real.", "This is the lowest state found from 11 collinear starts. The list's distances and energies, per V, are from rougher runs with fewer k-points, on the structure relaxed from parallel spins. With the two compared states relaxed and with the full k-points, this state lies 2.4 meV per V below parallel spins. The list leaves out further states, from +5.6 up."]}}